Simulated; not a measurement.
{"formula": "SrB2S4", "space_group": "P2_1/c", "property": "elastic stiffness", "method": {"name": "r²SCAN, from the stresses under strains of about 1% with the atoms relaxed, at 0 K", "program": "dft", "known_error": "In our tests of r²SCAN on semiconductors and insulators without moments, the bulk modulus was typically 6% from the measured one (167 crystals), and the shear modulus 4%, mostly too high (57)."}, "notes": ["The constants are the independent ones, in Voigt's notation, with x along a and y in the plane of a and b.", "The first three moduli are a polycrystal's, as Hill's means of Reuss's and Voigt's bounds, and they give the sound speeds and the Debye temperature. The hydrostatic bulk modulus is a single crystal's, in the limit of zero pressure. The minimum conductivity is Cahill's estimate of what vibrations alone would carry in the same solid fully disordered, at high temperature, and isn't the crystal's.", "An elastically stable crystal can still have unstable vibrations.", "The remaining notes are on the crystal's structure and ground state.", "The gap in r²SCAN is typically 20 to 30% too narrow, by our tests."], "structure": {"cell": {"a": 6.512, "b": 14.204, "c": 6.12, "beta": 109.98}, "sites": [["Sr", "4e", 0.1889, 0.1032, 0.3043], ["B", "4e", 0.2709, 0.7278, 0.8202], ["B", "4e", 0.4657, 0.5839, 0.5689], ["S", "4e", 0.0857, 0.7389, 0.0062], ["S", "4e", 0.2673, 0.0075, 0.8563], ["S", "4e", 0.3708, 0.5998, 0.8301], ["S", "4e", 0.4724, 0.1957, 0.0609]], "relaxed_in": "r²SCAN", "starting_structure": "a measured one from the Crystallography Open Database"}, "values": {"bulk_modulus_GPa": 51.0, "shear_modulus_GPa": 27.8, "young_modulus_GPa": 70.6, "poisson_ratio": 0.27, "elastically_stable": true, "elastic_constants_GPa": {"C11": 84.8, "C12": 34.3, "C13": 31.0, "C22": 111, "C23": 30.8, "C33": 92.6, "C44": 29.7, "C55": 27.0, "C66": 28.4, "C15": -4.9, "C25": -2.5, "C35": -21.2, "C46": -10.8}, "density_g_per_cm3": 2.97, "hydrostatic_bulk_modulus_GPa": 48.5, "bulk_modulus_bounds_GPa": [48.5, 53.4], "shear_modulus_bounds_GPa": [25.8, 29.8], "universal_anisotropy_index": 0.88, "bulk_over_shear_modulus": 1.83, "young_moduli_along_x_y_z_GPa": [68.7, 92.5, 63.9], "linear_compressibilities_along_x_y_z_per_TPa": [7.23, 4.51, 8.87], "longitudinal_sound_speed_km_per_s": 5.45, "transverse_sound_speed_km_per_s": 3.06, "mean_sound_speed_km_per_s": 3.41, "debye_temperature_K": 380, "minimum_lattice_thermal_conductivity_W_per_m_K": 0.9}, "ground_state": {"method": "r²SCAN", "program": "dft", "energy_above_hull_meV_per_atom": 0, "magnetic_order": "none"}, "run_times": {"this_property": ["r²SCAN relaxation in a fixed cell for the elastic constants, 9 runs (28 atoms, 40 k-points): from 15 s (3 steps) to 31 s (5 steps) on 16 vCPUs (AMD EPYC), summing to 3.7 min."]}}